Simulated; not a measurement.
{"step": "cyclo[CH(SiI3)CHCHCHCH]* → cyclo[CH(SiI2)CHCHCHCH]* + I*", "face": "ScSi(010)", "about": "Part of a network of reactions for the thermal atomic layer deposition of ScSi on itself. The slab was cut from the crystal at rev-vdW-DF2's lattice (a = 3.975, b = 9.870, c = 3.658 Å), and is 7.6 Å thick, with its lowest 50% of atoms held and Sc and Si outermost. In rev-vdW-DF2 it had the lowest surface energy of 26 endings of 9 low-index faces that aren't polar, each in its smallest cell, at chemical potentials midway between those of the film's equilibria with its two neighbouring solids. In rev-vdW-DF2's tests of this slab with Cl, CO and an adatom, a finer k-mesh than the energies' moved an energy of adsorption by up to 0.01 eV (0.6%), a wider cell (where the site was the same) by 0.007 eV (0.3%), and more held layers by 0.02 eV (1.1%), where the percentages are of those energies' mean size. Its low work function can bring the program's warning of density in the vacuum, but 7.5 Å more vacuum moved the energies of HN(CH₃)₂, CH₃ and Br by at most 0.001 eV (0.1% of their binding).", "method": "Plane-wave PAW DFT in our DFT code. rev-vdW-DF2 made the structures and vibrations, from starts that learned potentials proposed, and r²SCAN+rVV10, optB88-vdW and RPBE are single points on those structures. optB88-vdW is close kin to rev-vdW-DF2, so their agreement shows little, and RPBE has no dispersion, so it binds large fragments too weakly. A star marks what is adsorbed. Each fragment is alone in its cell on a clean face, where a film that grows is crowded and rough. Energies are electronic, with no zero-point energy unless they say so. The slab is Sc32Si32, with its lowest 32 atoms held, in a cell of 1.16 nm² by 27.5 Å, with a dipole correction. Its k-mesh is 2×2 shifted for structures and 3×3 for energies, which are extrapolated from a Gaussian smearing of 0.2 eV. Each energy had a search for lower electronic states. rev-vdW-DF2's also tested for a magnet, and the other methods have spin only where it found one. Wavenumbers are with the slab held still, so by the reduced mass the stretch of a bond to one of its atoms is too low, by up to about half where that atom is much the lighter. Reactants and products are each at their lowest found, and apart, from runs that aren't among those timed here. For a metal complex that any cycle doses, a whole silane, H2, O2, O3 and N2O, that is only among the forms in which it lands from the gas. Free molecules and solids were relaxed in rev-vdW-DF2 too, in cells and meshes of their own, and each method has one cutoff for them and the slab. Atoms count as bonded within 1.22 times the sum of their covalent radii plus 0.1 Å, and hollows of different stacking aren't told apart.", "search": "The learned potential PET-MAD began 18 scans and 40 guesses with the bonds half made, and refined the lowest. Another learned potential climbed from 32 copies of the lowest tops. DFT tried 3 of the lowest paths, and a lower one may exist. Moves between sites and conformers are taken to be faster than the step. One calculator jumped between all these structures, which is the likely cause of any warning on its trajectory's energy.", "known_errors": ["Against 15 barriers of small molecules on Ru, Rh, Ir and NiAl, derived from measurements (three are those of functionals that match molecular beams, one of them RPBE), the mean absolute error was 0.41 eV (46% of the mean size) in rev-vdW-DF2, 0.50 (55%) in r²SCAN+rVV10, 0.35 (39%) in optB88-vdW and 0.16 (18%) in RPBE. On average rev-vdW-DF2 put the 7 from the gas 0.56 eV (77%) too low, the 5 splittings on the surface 0.29 eV (31%) too low and the 3 recombinations 0.28 eV (22%) too high. In rev-vdW-DF2, 29 differences between them of over 0.2 eV (0.87 on average) were 58% off, and 86% had the right sign. So rev-vdW-DF2 missed our pass mark (0.2 eV and 25%, with differences under 50% off and 85% right in sign). RPBE met it. Trends between faces are barely tested. No measured case had a halogen, a precursor or a large ligand, or was on Mo or a silicide.", "A random 162 steps were searched again on PET-MAD alone, about three times as hard and from another seed. In rev-vdW-DF2 its top was over 0.1 eV lower (about 14% of a typical barrier) in 24, and that much higher in 11. Only 10 of the lower ones were converged saddles that lead to the products, and those were at most 0.5 eV lower.", "As a test of the program alone, VASP made r²SCAN+rVV10 single points on the same structures for 1099 steps of smaller fragments without spin. Its barriers differed from our DFT code's by a mean 0.004 eV (0.6% of their mean size), and by at most 0.03."], "outcome": "On the lowest proposed path DFT found no saddle, and its start relaxed straight to the products. The top is no stationary point: DFT relaxed it with its reacting coordinates held where PET-MAD's path was highest, and with springs on any other bond within the adsorbate that was about to part. Its distances from the slab were held too, as a first relaxation slid away from that point or was otherwise unsound.", "in_rev-vdW-DF2": {"apart": {"I*": "I to 2 Sc", "cyclo[CH(SiI2)CHCHCHCH]*": "I to 1 Sc (×2); C to 1 Sc (×5); H to 1 Sc"}, "along_the_path": {"top": {"eV_against_the_top_on_the_structures_mesh": 0.0, "parting_Si2–I4_Å": 2.63, "bonded": "I to 2 Sc; C to 1 Sc (×2)"}, "after": {"eV_against_the_top_on_the_structures_mesh": -4.96, "parting_Si2–I4_Å": 3.88, "bonded": "I to 2 Sc (×3); Si to 2 Sc and 1 Si; C to 1 Sc (×2)"}}, "at_the_top": {"bonds_to_the_slab_Å": {"I4–Sc(s)": [3.04, 3.08], "C9–Sc(s)": [2.67], "C11–Sc(s)": [2.54]}, "own_bonds_Å": {"I1–Si2": 2.55, "Si2–I3": 2.5, "Si2–I4": 2.63, "Si2–C5": 1.96, "C5–C7": 1.49, "C7–C9": 1.38, "C9–C11": 1.45, "C5–C13": 1.49, "C11–C13": 1.38}, "bader_charge_e": -0.96, "bader_charges_e": {"I1": -0.44, "Si2": 1.35, "I3": -0.44, "I4": -0.49, "C5": -0.56, "C7": -0.07, "C9": -0.17, "C11": -0.19, "C13": -0.11}, "work_function_eV": {"clean": 2.93, "with_it": 3.88}, "d_band_centre_of_the_bonded_atoms_when_clean_eV": 1.38, "largest_move_of_a_slab_atom_Å": 0.17, "wavenumbers_cm-1": "15i 18 24 26 34 37 49 58 73 88 101 131 155 191 206 324 370 391 549 614 656 729 773 797 843 891 903 962 972 1001 1033 1075 1142 1228 1341 1412 1456 2791 2953 2972 3122 3125", "structure_Å": "I1 0.00 0.00 4.72; Si2 -1.45 -2.05 4.28; I3 -2.81 -2.85 6.22; I4 -3.17 -1.27 2.46; C5 -0.19 -3.51 3.91; H6 0.04 -3.59 5.00; C7 -0.70 -4.81 3.39; H8 -1.59 -5.31 3.76; C9 0.22 -5.32 2.50; H10 0.25 -6.36 2.13; C11 1.32 -4.38 2.37; H12 2.28 -4.61 1.89; C13 1.06 -3.26 3.14; H14 1.75 -2.44 3.34; Sc(s) -1.47 -0.41 0.09; Sc(s) -3.89 -3.06 0.06; Sc(s) -0.93 -5.75 0.13; Sc(s) 1.47 -3.14 0.16"}}, "notes": ["cyclo[CH(SiI3)CHCHCHCH]* has no energy, as it relaxed to (Cp)* + SiI* + 2 I*.", "Past the top further bonds part, to give cyclo[CH(Si)CHCHCHCH]* + 3 I*, so the path doesn't end at the equation's products, and any backward rate follows only from detailed balance."], "doubts": ["Some of these results are doubtful; see the notes after them."], "notes_on_the_results": {"doubts": ["On PET-MAD the molecule broke as it landed in 111 of 112 tries, so it probably also has a faster way to split than this one."]}, "run_times": ["a search for a fragment's poses with the learned potential PET-MAD (78 atoms): 1,310 s on 16 vCPUs (AMD EPYC).", "a search for a step's saddles with the learned potential PET-MAD (78 atoms): 1,778 s on 16 vCPUs (Intel Xeon).", "rev-vdW-DF2 search for a saddle and its ends in our DFT code, with the learned potential PET-MAD choosing the steps, 2 runs (78 atoms): 713 to 2,790 s each on 16 vCPUs (Intel Xeon).", "rev-vdW-DF2 relaxation of a slab in our DFT code (64 atoms): 66 s on 16 vCPUs (Intel Xeon).", "rev-vdW-DF2 single point on a slab in our DFT code, with a search for lower electronic states, 3 runs (64 to 78 atoms): 44 to 457 s each on 16 vCPUs (AMD EPYC, Intel Xeon).", "r²SCAN+rVV10 single point on a slab in our DFT code, with a search for lower electronic states, 2 runs (64 to 78 atoms): 85 to 309 s each on 16 vCPUs (AMD EPYC, Intel Xeon).", "optB88-vdW single point on a slab in our DFT code, with a search for lower electronic states, 2 runs (64 to 78 atoms): 48 to 57 s each on 16 vCPUs (AMD EPYC, Intel Xeon).", "RPBE single point on a slab in our DFT code, with a search for lower electronic states, 2 runs (64 to 78 atoms): 38 to 167 s each on 16 vCPUs (AMD EPYC, Intel Xeon).", "searches for saddles and their ends with a learned potential, and not DFT (78 atoms): 45 s on one shared H100.", "rev-vdW-DF2 relaxation of a held top in our DFT code, with the learned potential PET-MAD choosing the steps (78 atoms): 172 s on 16 vCPUs (Intel Xeon).", "rev-vdW-DF2 force constants of an adsorbate by finite differences in our DFT code, 3 runs (78 atoms): 252 to 494 s each on 16 vCPUs (AMD EPYC)."]}